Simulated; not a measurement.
{"what": "the Ge 2p and Si 2p XPS lines at a defect", "defect": "a vacancy of Si", "place": "7.3 Å into the Si₀.₇₅Ge₀.₂₅ from interface 1, the upper (001) face of Si₀.₇₅Ge₀.₂₅ under SiO₂", "stack": "HfO₂/SiO₂ on Si₀.₇₅Ge₀.₂₅(001)", "model": "The clean cell has 289 atoms and is 10.9 × 10.9 Å in the plane. It repeats 16 Å of Si₀.₇₅Ge₀.₂₅, 6 Å of amorphous SiO₂, 10 Å of amorphous HfO₂ and 6 Å of amorphous SiO₂, with no vacuum. The cell is a periodic stack of 16 Å of Si₀.₇₅Ge₀.₂₅(001), at Si's r²SCAN lattice in the plane, and 10 Å of amorphous HfO₂, of about 9.5 g/cm³, with 6 Å of amorphous SiO₂ between them on each side. The alloy is ordered, and its outermost plane on each face is all Si. The channel's two faces have 24 Si–O and 4 Si–H bonds, and 2 Si–Si between their own atoms. The film has just enough oxygen to close every shell. The learned potentials NEP89 and PET-MAD melted the film and cooled it over about 160 ps, with restraints that kept the faces' chosen bonds, the layers and a small dipole, and kept it from crystallising. It was chosen from several such quenches for a clean gap and a weak field in the channel, in r²SCAN, as HfO₂/SiO₂ on Si(001), whose elements were then changed. r²SCAN made and undid 12 defects in it, to let it settle, and relaxed its atoms and its period. A real interface has many local structures, and this is only one model.", "method": "XPS binding energies by ΔSCF in VASP 6.6.1, with plane waves to 420 eV and PAW potentials, in the screened hybrid HSE06, the meta-GGA r²SCAN and the GGA PBEsol, each self-consistent. A binding energy is the total energy with one core electron taken from one atom, less the ground state's, with the atoms held. The valence electrons relax about the hole. The hole is spherical and has no spin, and the other core electrons are frozen, so there are no multiplets, spin–orbit splittings, satellites or widths. The structures were relaxed beforehand in our DFT code's HSE06. The runs have the one k-point (¼, ¼, ¼). The electron leaves the cell, and the hole's periodic images are removed by this study's own solution of Komsa and Pasquarello's model, with the layers' calculated optical permittivities. That leaves a lone hole at its nearest interface, with the thick layer on each side going on for ever, and with any layer of under 8.5 Å between them as it is. No layer has free carriers. The defect has the lowest form that a search found near its site, from starts that were built by rule or proposed by learned potentials. It's named as it was built, and its bonds show what it became. Only a few of the added and near atoms have a hole. Most near ones were picked for a bond to an added atom or for the largest change of their potential in our DFT code, so they aren't typical. Each charge has the spin that a search for lower electronic states found in our DFT code, and keeps it with the hole. Of the charges that stayed at the defect, those given are up to three that HSE06 has lowest as the Fermi level crosses the gap of Si₀.₇₅Ge₀.₂₅, with the one at its top, and the neutral one of a bare O vacancy. None under −4 was tried, and those over +4 only for some impurities and added protons. The defect's own images are removed by that model too, with static permittivities, and its cell is lined up with the clean stack at the far atoms. The PAW files are Ge_d_GW, H, Hf_sv_GW, O and Si_GW. VASP's warning from BRMIX comes once, as a charged cell's run starts from neutral atoms' densities, and is harmless there. Where mixing didn't settle, a run went on by direct minimisation, and any error from FEXCP is that first try's.", "known_errors": "Against measurements, this study's HSE06 values (r²SCAN's at metals) were off on average by 0.32 eV (28.4%) in 55 shifts of atoms at interfaces or defects (with the right sign in 50 of the 51 of 0.3 eV or more), 0.33 eV (12.1%) in 16 shifts between layers (with the right sign in 16 of the 16 of 0.3 eV or more) and 0.42 eV (42% of a typical shift of 1 eV) in 38 lines counted from another element's or from a metal's Fermi level. Our marks are 25% with nine right signs in ten for each of the first two groups, and 0.5 eV for the third. By those, the first misses. Without GeO₂'s values, whose miss led us to change Ge's PAW file, the first group was 0.29 eV (26.6%) off, and the first misses. 49 more measured values have no calculated one. A measured peak's assignment to a bonding is itself often inferred, and some were measured on another shell, as Ga's and Ge's 3d. Of the shifts in the first two groups, Ge's 5 were 0.70 eV (39%) off, too small; Si's 36 were 0.20 eV (10.8%) off. As a test of the frozen core, HSE06's shifts between gas molecules were set against all-electron ΔSCF in PySCF: Ge 2p was, on average over 4 shifts, 0.04 eV (1%) too large; Si 2p was, on average over 5 shifts, 0.26 eV (12%) too large. In r²SCAN, a cell of twice the area moved six shifts in three clean stacks by up to 0.04 eV (4% of a shift of 1 eV), and a 4 × 4 mesh of k-points by up to 0.01. A shift between two layers includes this model's interface dipole. Its error can only be judged from the band offsets, which have the functional's own error too. In our DFT code's HSE06 its barrier for holes from amorphous HfO₂ into amorphous SiO₂, as a mean over its interfaces, is 0.54 eV (53%) under the median of 2 laboratories' measurements. Over this study's defects the size checks average 0.02, 0.03 and 0.07 eV at charges 0, ±1 and ±2 (about 9, 3 and 6% of the initial-state changes), though far-reaching forms have none. At ±3 and ±4, where few have one, the correction for the defect's images averages 0.4 eV (25%). No higher charge has one, so those are the least sure. ", "notes": ["With the defect in charge −2, the far atoms' levels scatter by up to 0.17 eV about the model of its charge (17% of a shift of 1 eV), so the correction and line-up that all its values share are less sure.", "In HSE06, r²SCAN and PBEsol the hole on Si47 in charge −1 moves the unpaired electrons among the defect's atoms, which is counted in its screening, though sudden photoemission need not do that.", "The Fermi levels given are this cell's. With the changes of HSE06's energies in a cell of twice the area, another charge is the lowest over 21% of the gap.", "An unpaired electron splits the lines of the atoms that it lies on, and the values are of the mean.", "No value is given where it wasn't run, as r²SCAN's hole had drawn electrons into an empty level. That is so in HSE06 for Ge44 in charge 0 and Si47 in charge 0.", "No value is given where the hole pulls an empty level under the filled ones, and draws electrons into it, which sudden photoemission need not do. That is so in r²SCAN and PBEsol for Ge44 in charge 0 and Si47 in charge 0.", "No value is given where the ground state's electrons don't lie as in the state that was relaxed. That is so in PBEsol for Ge44 in charge −2, Si47 in charge −2 and Si49 in charge −2."], "conventions": "A shift is positive where the binding energy is higher, and counts from a layer's mean line in the clean stack: Ge 2p and Si 2p from that of the Si₀.₇₅Ge₀.₂₅. A mean line is that of the layer's regular inner atoms, with their mean initial state and the mean screening of up to three of them. A shift's initial-state part is that of the core's Kohn–Sham level in the ground state, and its final-state part is the rest, which comes from how the hole is screened. Each binding energy is calculated as a difference from the same line in a gas, and put on an absolute scale by the measured Si 2p at 107.3 eV in SiH₄ (as given in Ozaki, arXiv:1607.05544, 2016). A shift uses no measured value. The valence edge of Si₀.₇₅Ge₀.₂₅ is its bulk's, at the layer's middle in the clean stack, in each functional's own bands, and a crystal's includes spin–orbit coupling. Its distance from this cell's last filled level is our DFT code's, with r²SCAN's for PBEsol. A measurement from the Fermi level is higher by that level's height over the edge. An IAO charge is an atom's charge in our DFT code's intrinsic atomic orbitals, in HSE06, without the hole. Atoms keep their numbers in the clean stack. A depth counts from the plane that divides two layers, which an interface's own atoms can lie on either side of. Interface 1 is the upper (001) face of Si₀.₇₅Ge₀.₂₅ under SiO₂. Interface 2 is the first interface of SiO₂ with HfO₂. Interface 3 is the second interface of SiO₂ with HfO₂. Interface 4 is the lower (001) face of Si₀.₇₅Ge₀.₂₅ under SiO₂. Added atoms follow the last. A change is an atom's binding energy with the defect, less its own in the clean stack. Places in Å count from the defect's centre, with z across the layers. A size check is what a cell of twice the area, relaxed again, would add to a line's initial-state part, going by the potential at that atom in our DFT code's HSE06. The values don't include it.", "mean_lines_of_the_clean_stack": [{"line": "Si 2p", "layer": "Si₀.₇₅Ge₀.₂₅", "inner_atoms": 48, "of_which_a_hole_counts_in_the_mean": 1, "shift_eV": "the zero", "Si 2p binding energy from the valence edge of Si₀.₇₅Ge₀.₂₅, eV": {"HSE06": 99.41, "r²SCAN": 99.54, "PBEsol": 99.83}, "standard_deviation_of_their_initial_state_shifts_in_PBEsol_eV": 0.08, "slope_of_the_layer's_initial_state_shifts_along_z_in_PBEsol_eV_per_nm": 0.04, "part of the line that is screening by the other layers, in the continuum model, eV": 0.02}, {"line": "Ge 2p", "layer": "Si₀.₇₅Ge₀.₂₅", "inner_atoms": 16, "of_which_a_hole_counts_in_the_mean": 1, "shift_eV": "the zero", "Ge 2p binding energy from the valence edge of Si₀.₇₅Ge₀.₂₅, less that of gaseous GeH₄ from the vacuum, eV": {"HSE06": -7.98, "r²SCAN": -7.84, "PBEsol": -7.61}, "standard_deviation_of_their_initial_state_shifts_in_PBEsol_eV": 0.04, "slope_of_the_layer's_initial_state_shifts_along_z_in_PBEsol_eV_per_nm": 0.04, "part of the line that is screening by the other layers, in the continuum model, eV": 0.02}, {"line": "Si 2p", "layer": "amorphous SiO₂ between interfaces 1 and 2", "inner_atoms": 9, "of_which_a_hole_counts_in_the_mean": 3, "shift_eV": {"HSE06": 3.74, "r²SCAN": 3.82, "PBEsol": 3.44}, "Si 2p binding energy from the valence edge of Si₀.₇₅Ge₀.₂₅, eV": {"HSE06": 103.14, "r²SCAN": 103.36, "PBEsol": 103.27}, "standard_deviation_of_their_initial_state_shifts_in_PBEsol_eV": 0.21, "slope_of_the_layer's_initial_state_shifts_along_z_in_PBEsol_eV_per_nm": -0.34, "part of the line that is screening by the other layers, in the continuum model, eV": -0.55}, {"line": "Si 2p", "layer": "amorphous SiO₂ between interfaces 3 and 4", "inner_atoms": 8, "of_which_a_hole_counts_in_the_mean": 3, "shift_eV": {"HSE06": 3.93, "r²SCAN": 4.02, "PBEsol": 3.61}, "Si 2p binding energy from the valence edge of Si₀.₇₅Ge₀.₂₅, eV": {"HSE06": 103.34, "r²SCAN": 103.55, "PBEsol": 103.44}, "standard_deviation_of_their_initial_state_shifts_in_PBEsol_eV": 0.53, "slope_of_the_layer's_initial_state_shifts_along_z_in_PBEsol_eV_per_nm": -0.11, "part of the line that is screening by the other layers, in the continuum model, eV": -0.56}], "the_same_atoms_in_the_clean_stack": [{"atom": "Ge44", "place": "7.3 Å into the Si₀.₇₅Ge₀.₂₅ from interface 4", "bonds_angstrom": {"Si34": 2.369, "Si35": 2.376, "Si49": 2.382, "Si52": 2.386}, "iao_charge": -0.09, "Ge 2p shift, eV": {"HSE06": -0.03, "r²SCAN": -0.03, "PBEsol": -0.03}, "parts_of_PBEsol's_shift_eV": {"initial_state": -0.03, "final_state": 0.0}}, {"atom": "Si47", "place": "7.3 Å into the Si₀.₇₅Ge₀.₂₅ from interface 4", "bonds_angstrom": {"Si55": 2.359, "Si39": 2.36, "Si52": 2.363, "Si36": 2.378}, "iao_charge": 0.0, "Si 2p shift, eV": {"HSE06": 0.04, "r²SCAN": 0.03, "PBEsol": 0.03}, "parts_of_PBEsol's_shift_eV": {"initial_state": 0.01, "final_state": 0.02}}, {"atom": "Si49", "place": "7.3 Å into the Si₀.₇₅Ge₀.₂₅ from interface 1", "bonds_angstrom": {"Si58": 2.348, "Si59": 2.354, "Si41": 2.363, "Ge44": 2.382}, "iao_charge": 0.02, "Si 2p shift, eV": {"HSE06": 0.01, "r²SCAN": 0.01, "PBEsol": 0.01}, "parts_of_PBEsol's_shift_eV": {"initial_state": 0.0, "final_state": 0.01}}], "with_the_defect": [{"charge": "0", "net_spin_moment_mu_B": 2, "hirshfeld_spins_in_dft's_HSE06": {"Ge44": 0.43, "Si47": 0.49}, "Fermi levels at which our DFT code's HSE06 has it lowest of the charges that stayed at the defect, in eV over the valence edge of Si₀.₇₅Ge₀.₂₅ where that layer comes nearest, in a gap of 0.91 eV": [0.0, 0.35], "place": "7.3 Å into the Si₀.₇₅Ge₀.₂₅ from interface 1", "atoms_with_a_hole": [{"atom": "Ge44", "which": "2.3 Å from the defect's centre", "place": "7.3 Å into the Si₀.₇₅Ge₀.₂₅ from interface 4", "bonds_angstrom": {"Si34": 2.379, "Si35": 2.384, "Si49": 2.387}, "bond_angles_degrees": [106, 107, 110], "iao_charge": -0.12, "size_check_eV": -0.02}, {"atom": "Si47", "which": "2.4 Å from the defect's centre", "place": "7.2 Å into the Si₀.₇₅Ge₀.₂₅ from interface 4", "bonds_angstrom": {"Si39": 2.343, "Si55": 2.344, "Si36": 2.356}, "bond_angles_degrees": [109, 111, 112], "iao_charge": -0.04, "size_check_eV": -0.03}, {"atom": "Si49", "which": "3.9 Å from the defect's centre", "place": "7.3 Å into the Si₀.₇₅Ge₀.₂₅ from interface 1", "bonds_angstrom": {"Si58": 2.346, "Si59": 2.348, "Si41": 2.365, "Ge44": 2.387}, "iao_charge": 0.02, "Si 2p shift, eV": {"HSE06": -0.11, "r²SCAN": -0.13, "PBEsol": -0.15}, "parts_of_PBEsol's_shift_eV": {"initial_state": -0.1, "final_state": -0.05}, "change_eV": {"HSE06": -0.12, "r²SCAN": -0.14, "PBEsol": -0.16}, "parts_of_PBEsol's_change_eV": {"initial_state": -0.1, "final_state": -0.06}, "size_check_eV": 0.01}], "near_atoms_angstrom": {"Ge60": [-1.07, 1.03, 1.32], "Si63": [1.06, -1.12, 1.39], "Ge44": [-1.38, -1.27, -1.31], "Si47": [1.35, 1.42, -1.41], "Ge53": [2.53, -2.55, 0.01], "Ge51": [-2.61, 2.6, 0.01], "Si71": [2.61, 0.02, 2.72], "Si68": [0.07, 2.66, 2.7], "Si55": [2.68, 2.71, 0.01], "Si34": [-0.07, -2.67, -2.72], "Si39": [2.72, 0.03, -2.72], "Si49": [-2.76, -2.7, 0.0], "Si67": [-2.71, -0.04, 2.76], "Si66": [-0.04, -2.68, 2.81], "Si35": [-2.74, 0.04, -2.77], "Si36": [-0.03, 2.75, -2.79], "Si31": [1.33, -1.33, -4.01]}, "PBEsol's initial-state changes of the near atoms' lines, with no hole, eV": {"Ge60 2p": 0.17, "Si63 2p": 0.44, "Ge44 2p": -0.13, "Si47 2p": -0.01, "Ge53 2p": 0.14, "Ge51 2p": 0.11, "Si71 2p": -0.01, "Si68 2p": 0.01, "Si55 2p": -0.05, "Si34 2p": -0.03, "Si39 2p": -0.05, "Si49 2p": -0.1, "Si67 2p": -0.07, "Si66 2p": -0.06, "Si35 2p": -0.04, "Si36 2p": -0.07, "Si31 2p": -0.05}}, {"charge": "−1", "net_spin_moment_mu_B": 1, "hirshfeld_spins_in_dft's_HSE06": {"Ge44": 0.13, "Si47": 0.3}, "place": "7.3 Å into the Si₀.₇₅Ge₀.₂₅ from interface 1", "atoms_with_a_hole": [{"atom": "Ge44", "which": "2.0 Å from the defect's centre", "place": "7.4 Å into the Si₀.₇₅Ge₀.₂₅ from interface 4", "bonds_angstrom": {"Si34": 2.399, "Si35": 2.406, "Si49": 2.483}, "bond_angles_degrees": [98, 100, 101], "iao_charge": -0.23, "Ge 2p shift, eV": {"HSE06": -0.97, "r²SCAN": -0.99, "PBEsol": -0.85}, "parts_of_PBEsol's_shift_eV": {"initial_state": -0.64, "final_state": -0.21}, "change_eV": {"HSE06": -0.95, "r²SCAN": -0.96, "PBEsol": -0.82}, "parts_of_PBEsol's_change_eV": {"initial_state": -0.62, "final_state": -0.2}, "size_check_eV": -0.02}, {"atom": "Si47", "which": "2.2 Å from the defect's centre", "place": "7.3 Å into the Si₀.₇₅Ge₀.₂₅ from interface 4", "bonds_angstrom": {"Si39": 2.355, "Si36": 2.368, "Si55": 2.408}, "bond_angles_degrees": [104, 106, 108], "iao_charge": -0.08, "Si 2p shift, eV": {"HSE06": -0.85, "r²SCAN": -0.86}, "parts_of_PBEsol's_shift_eV": {"initial_state": -0.24, "final_state": -0.48}, "change_eV": {"HSE06": -0.9, "r²SCAN": -0.89, "PBEsol": -0.76}, "parts_of_PBEsol's_change_eV": {"initial_state": -0.26, "final_state": -0.5}, "size_check_eV": -0.08}, {"atom": "Si49", "which": "3.7 Å from the defect's centre", "place": "7.4 Å into the Si₀.₇₅Ge₀.₂₅ from interface 1", "bonds_angstrom": {"Si58": 2.357, "Si59": 2.361, "Si41": 2.393, "Ge44": 2.483}, "iao_charge": 0.01, "Si 2p shift, eV": {"HSE06": -0.39, "r²SCAN": -0.4, "PBEsol": -0.34}, "parts_of_PBEsol's_shift_eV": {"initial_state": -0.25, "final_state": -0.09}, "change_eV": {"HSE06": -0.4, "r²SCAN": -0.4, "PBEsol": -0.34}, "parts_of_PBEsol's_change_eV": {"initial_state": -0.25, "final_state": -0.09}, "size_check_eV": -0.01}], "near_atoms_angstrom": {"Ge44": [-1.13, -1.04, -1.27], "Ge60": [-1.01, 1.01, 1.4], "Si63": [1.01, -1.05, 1.43], "Si47": [1.18, 1.24, -1.38], "Ge53": [2.49, -2.51, 0.02], "Ge51": [-2.58, 2.57, 0.02], "Si55": [2.6, 2.64, -0.03], "Si49": [-2.66, -2.59, -0.08], "Si71": [2.62, 0.03, 2.73], "Si34": [-0.11, -2.65, -2.73], "Si39": [2.68, 0.03, -2.72], "Si68": [0.08, 2.69, 2.73], "Si35": [-2.7, 0.0, -2.77], "Si66": [-0.04, -2.67, 2.81], "Si67": [-2.71, -0.03, 2.77], "Si36": [-0.03, 2.71, -2.78], "Si58": [-1.37, -3.98, 1.32]}, "PBEsol's initial-state changes of the near atoms' lines, with no hole, eV": {"Ge44 2p": -0.62, "Ge60 2p": -0.07, "Si63 2p": 0.24, "Si47 2p": -0.26, "Ge53 2p": -0.02, "Ge51 2p": -0.07, "Si55 2p": -0.18, "Si49 2p": -0.25, "Si71 2p": -0.22, "Si34 2p": -0.34, "Si39 2p": -0.29, "Si68 2p": -0.22, "Si35 2p": -0.35, "Si66 2p": -0.27, "Si67 2p": -0.28, "Si36 2p": -0.3, "Si58 2p": -0.2}}, {"charge": "−2", "net_spin_moment_mu_B": 0, "place": "7.3 Å into the Si₀.₇₅Ge₀.₂₅ from interface 1", "atoms_with_a_hole": [{"atom": "Ge44", "which": "2.0 Å from the defect's centre", "place": "7.5 Å into the Si₀.₇₅Ge₀.₂₅ from interface 4", "bonds_angstrom": {"Si34": 2.409, "Si35": 2.424, "Si49": 2.442}, "bond_angles_degrees": [97, 98, 99], "iao_charge": -0.29, "Ge 2p shift, eV": {"HSE06": -1.34, "r²SCAN": -1.33}, "change_eV": {"HSE06": -1.32, "r²SCAN": -1.3}, "size_check_eV": 0.27}, {"atom": "Si47", "which": "2.1 Å from the defect's centre", "place": "7.4 Å into the Si₀.₇₅Ge₀.₂₅ from interface 4", "bonds_angstrom": {"Si39": 2.368, "Si55": 2.374, "Si36": 2.385}, "bond_angles_degrees": [101, 102, 103], "iao_charge": -0.24, "Si 2p shift, eV": {"HSE06": -1.32, "r²SCAN": -1.31}, "change_eV": {"HSE06": -1.36, "r²SCAN": -1.34}, "size_check_eV": 0.14}, {"atom": "Si49", "which": "3.8 Å from the defect's centre", "place": "7.4 Å into the Si₀.₇₅Ge₀.₂₅ from interface 1", "bonds_angstrom": {"Si58": 2.356, "Si41": 2.357, "Si59": 2.361, "Ge44": 2.442}, "iao_charge": -0.02, "Si 2p shift, eV": {"HSE06": -0.81, "r²SCAN": -0.79}, "change_eV": {"HSE06": -0.82, "r²SCAN": -0.79}, "size_check_eV": 0.07}], "near_atoms_angstrom": {"Ge60": [-0.98, 0.98, 1.35], "Si63": [0.96, -1.01, 1.36], "Ge44": [-1.15, -1.08, -1.16], "Si47": [1.15, 1.21, -1.23], "Ge53": [2.48, -2.5, 0.0], "Ge51": [-2.56, 2.57, 0.01], "Si55": [2.63, 2.66, -0.07], "Si71": [2.6, 0.03, 2.69], "Si39": [2.66, 0.08, -2.67], "Si34": [-0.14, -2.64, -2.7], "Si49": [-2.71, -2.64, -0.1], "Si68": [0.08, 2.69, 2.7], "Si35": [-2.67, -0.04, -2.73], "Si36": [0.03, 2.69, -2.74], "Si66": [-0.04, -2.65, 2.78], "Si67": [-2.71, -0.03, 2.75], "Si31": [1.33, -1.35, -3.98]}}], "agreement_of_the_functionals_on_the_changes": {"margin": 0.1, "all methods": {"on_each_atom's_sign": {"agree": 7, "disagree": 0}, "on_each_pair's_order": {"agree": 18, "disagree": 0, "too_close_to_tell": 3}}, "r²SCAN against HSE06": {"on_each_atom's_sign": {"agree": 7, "disagree": 0}, "on_each_pair's_order": {"agree": 18, "disagree": 0, "too_close_to_tell": 3}, "mean_difference": 0.00714, "mean_absolute_difference_as_percent_of_the_mean_size": 1.9, "mean_absolute_difference_in_changes_between_atoms_as_percent_of_their_mean_size": 4.0}, "PBEsol against HSE06": {"on_each_atom's_sign": {"agree": 4, "disagree": 0}, "on_each_pair's_order": {"agree": 5, "disagree": 0, "too_close_to_tell": 1}, "mean_difference": 0.0725, "mean_absolute_difference_as_percent_of_the_mean_size": 15.6, "mean_absolute_difference_in_changes_between_atoms_as_percent_of_their_mean_size": 20.4}}, "median minutes for one hole on 32 CPUs, with each functional starting from the last one's orbitals": {"PBEsol": 17.6, "r²SCAN": 12.1, "HSE06": 72.5}, "run_times": ["single points of the ground state in VASP, in PBEsol, then r²SCAN, then HSE06, 4 runs (288 to 289 atoms): 5,301 to 13,820 s each on 32 vCPUs (AMD EPYC).", "single points with a core hole in VASP, in PBEsol, then r²SCAN, then HSE06, 18 runs (288 to 289 atoms): 4,261 to 15,613 s each on 32 vCPUs (AMD EPYC, Intel Xeon).", "single points with a core hole in VASP, in PBEsol, then r²SCAN, 3 runs (288 atoms): 1,969 to 3,020 s each on 32 vCPUs (AMD EPYC, Intel Xeon)."]}